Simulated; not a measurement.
{"formula": "Hg7InS6Cl5", "space_group": "P-1", "property": "relaxed structure and ground state", "method": {"name": "PBE+D3", "program": "dft", "in_general": "The crystal is relaxed with density functional theory in a plane-wave PAW code, using PBE+D3, with spin. That is PBE, a GGA functional, with the D3(BJ) correction for dispersion forces. DFT starts from a learned potential's guess (PET-MAD or PET-OMat) where that lies near the starting structure, and from the starting structure too where the guess goes far. A few collinear magnetic orders are tried wherever a moment survives, and the relaxation keeps the starting symmetry unless such an order lowers it. All this is at 0 K, for perfectly ordered crystals, without zero-point energy, spin–orbit coupling or a Hubbard U."}, "values": {"volume_Å3_per_atom": 25.47, "density_g_per_cm3": 6.48, "formation_energy_eV_per_atom": -0.513, "band_gap_eV": 1.51, "least_direct_gap_eV": 1.53, "magnetic_order": "none"}, "structure": {"cell": {"a": 7.443, "b": 10.457, "c": 13.827, "alpha": 109.13, "beta": 105.24, "gamma": 93.56}, "sites": [["Hg", "1a", 0, 0, 0], ["Hg", "1h", 0.5, 0.5, 0.5], ["Hg", "2i", 0.0184, 0.3891, 0.658], ["Hg", "2i", 0.213, 0.3636, 0.9398], ["Hg", "2i", 0.283, 0.1181, 0.5613], ["Hg", "2i", 0.3087, 0.7085, 0.9389], ["Hg", "2i", 0.3716, 0.9587, 0.2298], ["Hg", "2i", 0.3755, 0.4591, 0.2277], ["In", "2i", 0.1163, 0.861, 0.6777], ["S", "2i", 0.0412, 0.4979, 0.8494], ["S", "2i", 0.1331, 0.2874, 0.5062], ["S", "2i", 0.1298, 0.8324, 0.0657], ["S", "2i", 0.3633, 0.6248, 0.392], ["S", "2i", 0.368, 0.2682, 0.0706], ["S", "2i", 0.3933, 0.9268, 0.6014], ["Cl", "2i", 0.025, 0.9208, 0.3258], ["Cl", "2i", 0.1407, 0.207, 0.2488], ["Cl", "2i", 0.2553, 0.6409, 0.6656], ["Cl", "2i", 0.3242, 0.9716, 0.8681], ["Cl", "2i", 0.4854, 0.3189, 0.8296]], "relaxed_in": "PBE+D3", "starting_structure": "a measured one from the Crystallography Open Database", "before_relaxation": {"space_group": "P-1", "cell": {"a": 7.374, "b": 10.452, "c": 13.752, "alpha": 109.41, "beta": 105.26, "gamma": 93.75}, "sites": [["Hg", "1a", 0, 0, 0], ["Hg", "1h", 0.5, 0.5, 0.5], ["Hg", "2i", 0.0148, 0.3855, 0.6596], ["Hg", "2i", 0.2109, 0.3607, 0.9411], ["Hg", "2i", 0.2867, 0.1203, 0.5649], ["Hg", "2i", 0.3077, 0.7033, 0.9374], ["Hg", "2i", 0.3717, 0.9579, 0.2282], ["Hg", "2i", 0.3756, 0.4559, 0.2281], ["In", "2i", 0.1152, 0.8596, 0.675], ["S", "2i", 0.0421, 0.4943, 0.851], ["S", "2i", 0.1317, 0.2855, 0.5098], ["S", "2i", 0.1322, 0.8337, 0.0635], ["S", "2i", 0.3645, 0.6214, 0.3912], ["S", "2i", 0.3704, 0.2683, 0.071], ["S", "2i", 0.3945, 0.9292, 0.6024], ["Cl", "2i", 0.0248, 0.9227, 0.3256], ["Cl", "2i", 0.1414, 0.2077, 0.2518], ["Cl", "2i", 0.2512, 0.6418, 0.6649], ["Cl", "2i", 0.3202, 0.9719, 0.8652], ["Cl", "2i", 0.4873, 0.3219, 0.8307]]}}, "measured": ["Measured at an unlisted temperature: a = 7.374 Å, b = 10.452 Å, c = 13.752 Å, α = 109.41°, β = 105.26° and γ = 93.75° (Liu et al., Inorganic Chemistry, 2012; COD 4328966). The relaxed volume is 1.8% larger. In the measured cell, the relaxed fractional coordinates put every atom within 0.07 Å of its measured place."], "notes_on_the_results": {"notes": ["Relaxed Hg₇InS₆Cl₅: space group P-1, 38 atoms in the primitive cell, 25.47 Å³ per atom, 6.48 g/cm³", "Neighbours: Hg1 and Hg2 have 2 S at 2.37 Å (180° apart) [2 more S at 3.45 to 3.49 Å]. Hg3 has 3 S (1 at 2.42, 1 at 2.47 and 1 at 2.72 Å) and 1 Cl at 3.03 Å [HgS₃Cl, with angles of 80 to 156°; 1 more Cl at 3.32 Å]. Hg4 has 3 S (1 at 2.39, 1 at 2.41 and 1 at 3.14 Å, the nearest two 165° apart) and 1 Cl at 2.82 Å [HgS₃Cl, with angles of 80 to 165°]. Hg5 has 2 S at 2.38 Å (172° apart) and 2 Cl at 3.17 and 3.22 Å [HgS₂Cl₂, all to one side, with angles of 82 to 172°; 1 more Cl at 3.47 Å]. Hg6 has 3 S (1 at 2.45, 1 at 2.55 and 1 at 2.59 Å) and 2 Cl at 3.21 and 3.28 Å [1 more Cl at 3.52 Å]. Hg7 has 2 S at 2.39 Å (176° apart) and 4 Cl at 3.08 to 3.25 Å. Hg8 has 3 S (1 at 2.39, 1 at 2.41 and 1 at 3.12 Å, the nearest two 172° apart) and 3 Cl (1 at 2.90, 1 at 3.17 and 1 at 3.21 Å). In has 4 Cl (1 at 2.51, 2 at 2.55 and 1 at 2.58 Å) and 2 S at 2.63 and 2.70 Å [InCl₄S₂ octahedron, angles 82 to 98°]. S1 has 4 Hg (3 at 2.39 to 2.59 and 1 at 3.12 Å). S2 and S6 have 2 Hg at 2.38 to 2.42 Å and 1 In at 2.63 to 2.70 Å. S3 has 4 Hg (3 at 2.37 to 2.55 and 1 at 3.14 Å). S4 has 3 Hg (1 at 2.37, 1 at 2.39 and 1 at 2.72 Å, the nearest two 95° apart). S5 has 3 Hg (2 at 2.41 and 1 at 2.45 Å). Cl1 has 1 In at 2.58 Å and 4 Hg at 3.17 to 3.32 Å. Cl2 has 1 In at 2.55 Å and 3 Hg (1 at 3.18, 1 at 3.21 and 1 at 3.25 Å). Cl3 and Cl4 have 1 In at 2.51 to 2.55 Å and 2 Hg at 3.03 to 3.21 Å. Cl5 has 4 Hg at 2.82 to 3.28 Å. The shortest Hg–Hg distance is 3.50 Å and Hg–In 3.83 Å.", "Formation energy: −0.513 eV per atom, from bcc Hg (space group Im-3m; PBE+D3 puts this form 10 meV per atom lower than α-Hg), fcc In (space group Fm-3m, not its usual form), orthorhombic S₈ (space group Fddd) and Cl₂ molecules.", "Magnetism: no moments survive from a start with parallel spins.", "Band gap (PBE+D3): 1.51 eV, indirect, from the zone-boundary point k = (0, 0.5, −0.5) to Γ. The least direct gap is 1.53 eV, at Γ. Here k is in the reciprocal axes of the conventional cell."]}, "run_times": {"this_calculation": ["The learned potential PET-MAD, first guess at the structure, which DFT may not use (38 atoms): 15 s on 4 vCPUs (AMD EPYC).", "PBE+D3 single point (38 atoms, 12 k-points, spin-polarised): 45 s on 16 vCPUs (Intel Xeon).", "PBE+D3 relaxation, 2 runs (38 atoms): 29 s (12 k-points, 9 steps) and 79 s (54 k-points, 2 steps) on 16 vCPUs.", "PBE+D3 single point with band energies, 2 runs (38 atoms, 12 k-points): 46 s (bands at 74 k-points) and 59 s (bands at 29 k-points) on 16 vCPUs.", "s-dftd3, D3 dispersion energies at several volumes (38 atoms): 1 s on 4 vCPUs (AMD EPYC).", "Together these used 70 vCPU-minutes."]}}